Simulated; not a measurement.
{"material": "amorphous Si oxynitride with 52% N", "nominal_atomic_percent": {"N": 31.9, "O": 29.45, "Si": 38.65}, "how_its_cells_were_made": "The learned potential PET-MAD-S 1.6 cooled 6 melts of about 100 atoms (starting temperature 3800 to 4500 K) at 85 to 99 K/ps, with its pressure corrected to DFT's, to 45% of their starting temperature, and then to 300 K in a few ps. VASP, in r²SCAN+rVV10 without spin, then relaxed each glass's atoms and volume at 0 K. Springs kept the hot anions from pairing. So fast a quench leaves more disorder than a real glass has, and the composition may really crystallise or unmix.", "cell": "Number 6 of 6. One cell's values scatter about the glass's.", "atoms_in_the_cell": {"N": 32, "O": 30, "Si": 39}, "structure": {"method": "A learned potential's quench, last relaxed in r²SCAN+rVV10 by our DFT code.", "cubic_cell_side_angstrom": 10.791, "positions_angstrom": {"N": [[6.93, 6.4, 9.22], [0.87, 6.95, 5.75], [2.04, 0.58, 9.83], [4.85, 4.98, 10.56], [3.51, 2.02, 0.98], [6.1, 3.04, 7.48], [6.0, 8.13, 7.27], [2.83, 8.65, 3.76], [6.05, 1.45, 4.91], [6.65, 4.22, 4.06], [4.1, 1.55, 8.99], [4.42, 10.62, 2.55], [4.35, 3.74, 5.45], [10.44, 9.92, 6.62], [8.99, 1.95, 7.27], [5.94, 0.19, 7.57], [7.65, 6.22, 3.15], [4.76, 2.78, 2.9], [3.74, 9.56, 8.21], [6.71, 7.09, 0.76], [2.22, 3.04, 3.64], [2.46, 6.05, 9.85], [7.09, 2.2, 9.52], [7.49, 5.98, 6.28], [3.56, 7.46, 6.27], [5.23, 9.58, 5.16], [1.29, 8.03, 8.25], [7.09, 4.24, 0.86], [2.83, 5.83, 4.06], [1.39, 0.16, 4.32], [6.4, 1.26, 1.26], [9.98, 4.55, 6.11]], "O": [[1.94, 9.22, 6.15], [8.85, 2.46, 4.75], [2.09, 0.7, 7.1], [2.27, 8.77, 10.6], [0.42, 8.72, 2.64], [8.48, 4.44, 8.23], [2.03, 3.36, 9.91], [8.71, 3.41, 2.42], [8.43, 10.72, 0.42], [3.29, 6.86, 1.48], [8.62, 8.4, 10.0], [0.26, 7.28, 0.08], [0.76, 6.21, 2.35], [8.79, 10.52, 8.63], [3.4, 4.03, 7.96], [7.88, 10.44, 5.99], [9.2, 7.6, 1.73], [5.64, 6.92, 4.73], [8.43, 0.69, 2.89], [9.69, 6.96, 7.4], [5.16, 5.6, 7.35], [6.1, 9.11, 9.71], [2.76, 4.59, 1.58], [0.93, 5.11, 8.04], [1.8, 4.3, 5.9], [1.73, 10.57, 1.65], [10.72, 1.94, 2.92], [0.41, 2.07, 5.58], [7.24, 9.21, 2.28], [10.73, 9.94, 10.48]], "Si": [[6.86, 5.83, 4.65], [2.23, 4.63, 8.89], [1.06, 1.84, 4.06], [2.35, 5.99, 2.48], [9.01, 0.1, 7.08], [2.92, 2.01, 10.2], [1.15, 10.63, 6.03], [3.24, 3.11, 2.24], [7.77, 2.97, 8.08], [9.19, 9.91, 10.06], [2.44, 7.31, 4.96], [10.76, 7.48, 1.67], [7.11, 7.87, 10.08], [2.89, 4.22, 4.76], [3.55, 5.73, 0.31], [0.7, 5.31, 6.42], [6.44, 6.5, 7.61], [1.61, 9.74, 3.06], [6.29, 0.14, 5.81], [9.78, 2.82, 6.0], [5.12, 8.0, 5.83], [7.51, 4.53, 2.58], [6.91, 2.61, 0.33], [0.1, 8.06, 6.95], [2.99, 0.32, 8.42], [9.14, 2.09, 3.23], [1.52, 7.5, 9.87], [4.76, 4.07, 7.08], [8.92, 5.52, 7.03], [4.23, 9.68, 3.8], [5.69, 1.65, 8.42], [2.73, 8.48, 7.38], [7.64, 7.58, 2.08], [1.5, 10.18, 0.08], [4.82, 1.31, 1.98], [5.48, 9.45, 8.24], [7.54, 10.75, 1.76], [6.36, 5.58, 10.72], [5.54, 2.92, 4.44]]}}, "density": {"method": "The volume that VASP's r²SCAN+rVV10 gave after the learned potential's quench.", "known_error": "It was 4% from the measured density (root mean square) in 45 oxide glasses and dense films.", "g_per_cm3": 2.67}, "thermal_conductivity": {"method": "Calculated by the harmonic theory of Allen and Feldman, in r²SCAN+rVV10 without spin, by our plane-wave PAW DFT code. That relaxed the cell's atoms again at its volume, to 0.003 eV/Å, and found its force constants by perturbation theory, at 500 eV and Γ. They were interpolated to 4×4×4 wavevectors, with the long-ranged forces of the Born charges. A mode's diffusivity sums its couplings to the others by the heat flux, and we gave that sum's delta function a Gaussian's standard deviation of 1.7 meV, which is four spacings of the lower half of the modes. The modes have Bose–Einstein statistics, and the structure is frozen at every temperature. Anharmonicity, the long free paths of sound waves, any electrons' heat and a film's interfaces are left out.", "known_error": "It usually reads low, and it failed its check on films. For about 55 bulk oxide glasses at room temperature, it gave a median 0.8 of the measured value, and 0.65 to 1.1 for eight in ten. About a quarter of those were measured as diffusivities, which we multiplied by our own heat capacities. For 19 oxide and nitride films the median was 0.8 too, but that range was 0.5 to 1.6, and it predicted the changes between one laboratory's films no better than assuming none. In–Zn and In–Ga–Zn oxides read 0.45 to 0.75, and no oxide of Hf or Zr could be checked. Other temperatures are nearly unchecked, and the cold values can be much lower still, as Si₃N₄'s was at 100 K.", "at_300_k_w_per_m_k": 1.18, "along_x_y_and_z_at_300_k_w_per_m_k": [1.09, 1.24, 1.21], "by_temperature_w_per_m_k": {"100 K": 0.478, "150 K": 0.737, "200 K": 0.929, "250 K": 1.07, "300 K": 1.18, "400 K": 1.33, "500 K": 1.42, "600 K": 1.48}}, "dielectric_response": {"method": "Perturbation theory in r²SCAN+rVV10 by our DFT code, on a shifted 2×2×2 mesh, with the ions' part from the harmonic modes at Γ. One soft mode can dominate that part in a cell.", "known_error": "These weren't themselves checked against measurements. In 356 oxide cells both constants were a median 2% above those of a method in VASP, whose static constant erred by about 25% against measured oxides. That one was 1.6 to 1.8 times too high for five of nine films with much La or Zr, and only 0.4 to 0.6 of the four highest measured constants, those of Nb₂O₅, SrTa₂O₆, LaLuO₃ and a bismuth borate.", "electronic_dielectric_constant": 3.11, "static_dielectric_constant": 6.23, "mean_born_charges_e": {"N": -2.2, "O": -1.86, "Si": 3.24}}, "run_times": ["r²SCAN+rVV10 relaxation, perturbation theory with a field and Allen–Feldman sums in our DFT code (101 atoms): 358 s on 16 vCPUs (AMD EPYC)."]}